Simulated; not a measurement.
{"title": "the dangling bond of (*Ge)₂(*GeH)Ge• taking Cl from Cl₂, on Ge(100)-(2×1), with one H on each dimer atom", "sort": "a dangling bond's halogenation", "process": "chemical etching, by neutral molecules or atoms in a vacuum, with no ions, light or solvent", "equation": "(*Ge)₂(*GeH)Ge• + Cl₂(g) → (*Ge)₂(*GeH)GeCl + Cl(g)", "notation": "A star marks an atom that is bound to the rest of the solid, a dot a dangling bond, and (g) one molecule or atom in the gas.", "surface": "Ge(100)-(2×1), with one H on each dimer atom. On the reacting Ge atom, H was taken off, which leaves a dangling bond.", "molecules": ["Cl₂, chlorine"], "series": [{"series": "A dangling bond takes a halogen from a molecule (the surface: Ge(100)-(2×1), with one H on each dimer atom; the site: 1; the atom's end groups: none; the atom's bonds to the solid: 3)", "what_changes": "the etchant", "here": "Cl₂"}, {"series": "A dangling bond takes a halogen from a molecule (the etchant: Cl₂; the atom's end groups: none; the atom's bonds to the solid: 3)", "what_changes": "the surface and its site", "here": "Ge(100)-(2×1), with one H on each dimer atom; site 1; (*Ge)₂(*GeH)Ge"}], "method": {"slab": "The slab was cut from the bulk crystal, with 7 atomic layers and an H-capped back. The lowest 2 layers and their H are held. For this record DFT relaxed all but the 32 held atoms of the slab's 79 (Ge₅₆H₂₃), in a periodic cell of 11.31 by 11.31 Å at 90° (1.28 nm²) that is 27.5 Å high. The cell's sides and the held atoms' places were set beforehand, with our DFT code, another plane-wave PAW code.", "dft": "Plane-wave PAW DFT in VASP 6.6.1, with a cutoff of 500 eV, a 2×2 mesh of k-points shifted from Γ by 0.5 and 0.5 of a step, Gaussian smearing of 0.01 eV and a dipole correction. Each gas is one molecule in a box, at the same cutoff. The PAW datasets are VASP's Cl_h, Ge_GW, Ge_d and H_GW, whose projectors are applied in real space on slabs. Of an element's two, the one with the d shell as valence is for its atoms in the bonds that the search named, those that leave, those bound to N, O or F before the step, and a gas's. Structures were converged on r²SCAN+rVV10's own forces, to 0.045 eV/Å unless a doubt says otherwise, by our optimiser, in which a learned potential only chooses the next point. Each energy is then a single point from a fresh start, with its total moment held at a whole number. Where a closed shell on a slab had orbitals that polarise easily, or a narrow gap, a start with opposed moments was tried too, and a triplet if that won, if the gap was narrow or, in r²SCAN+rVV10, if one atom had filled and empty levels close together. A molecule with a small gap was tried at other total moments. Other methods began from r²SCAN+rVV10's moments, and on a slab kept an open shell's total. The lowest state is given, and that search can miss a lower one. The values in HSE06-D3(BJ), rev-vdW-DF2 and RPBE are such single points on r²SCAN+rVV10's structures, and not those methods' own minima or saddles. RPBE has no dispersion term, so can put a state that dispersion binds, as it does a large adsorbed molecule, far too high. Short launches in RPBE start each run, seed its spins, and print the charges of r²SCAN+rVV10's orbitals, which they then hold still. Their energies and forces, of which VASP can warn, aren't used. HSE06's exact exchange is on VASP's coarser grid (PRECFOCK = Fast), which by an estimate puts about 1% of such cases off by 0.02 to 0.05 eV, or over 10% of a small value.", "search": "Paths were searched with the potential PET-MAD (PET-MAD-S 1.6, learned from r²SCAN without spin), with D3(BJ) added. From 1 choice of reacting atoms it relaxed 112 poses with the bonds half made, tried to climb from 20 of them to saddles, and drove the bonds from 10 other starts, and found 11 paths, repeats included. One of the lowest paths was then tried in DFT. A lower path, or another reaction altogether, may exist. Any barrier between the gas and the path's start wasn't searched for in DFT. Beside those counts, a second search from 40 new starts, with another learned potential, offered DFT no further path. The lowest product was also sought by a second search, from new starts.", "zero_point_terms": "They are harmonic, from the vibrations of 7 atoms at and around the reacting bonds, with all the others held. DFT's are from central differences of 0.03 Å, which soften the turning of an X–H, so that a free H₂'s or HF's reads up to about 200i cm⁻¹. "}, "known_errors": ["For five abstractions of H from silanes and germane by H or Br atoms in the gas, whose measured activation energies are 0.03 to 0.22 eV, r²SCAN+rVV10 and HSE06-D3(BJ) gave no barrier, and CCSD(T) on r²SCAN+rVV10's paths was 67% too low, so all missed our mark. These checks, and any counts of repeated searches, are from calculations in our DFT code, another code. The quickest 26 of 28 steps that were searched afresh in both codes had the same sort of outcome, though in one a search found only a part of the path. Their r²SCAN+rVV10 barriers and other energies differed by a mean 0.018 eV (under 2%), and by at most 0.05 eV but for two reaction energies (0.13 and 0.28 eV), whose searches probably found different products. The other 2 weren't compared.", "In a random 44 steps with a whole barrier, a harder search from another seed moved that by a mean 0.04 eV (3%), and lowered no highest saddle by over 0.05 eV, but in two it found only a barrier 0.3 or 0.5 eV (5 or 48%) higher. Of eight with a partial or stray path, it lowered one by 1.05 eV (75% of those barriers' mean). Of 11 with no barrier, it gave a saddle in one. ", "Energies are electronic ones, extrapolated to no smearing, with no zero-point, thermal or entropy terms and no spin–orbit coupling. They hold for this slab and coverage, and the slab's size wasn't varied for this case."], "doubts": ["Semilocal DFT spreads an unpaired electron too widely, which usually lowers a radical's barriers, and can remove them.", "Spin–orbit coupling is left out. It would lower the freed halogen atom, so the reaction energy is too high, and more so for Br than for Cl.", "Some of these results are doubtful; see the notes after them."], "reacting_bonds": {"mechanism_searched": "The reacting Ge atom takes Cl from the molecule, whose rest leaves as a radical.", "site_and_mechanism": "directly", "bonds_to_form": ["Ge49–Cl80"], "bonds_to_break": ["Cl80–Cl81"]}, "outcome": "No barrier was found along this path. DFT followed it downhill to the reacted state. It starts 0.14 eV below the reactants apart, with the gas's nearest atom 4.0 Å from one of the surface's. The gas can also stay whole, as the adsorbed complex, and the barrier from that is unknown. The step's largest rise is from the path's end to the products apart.", "values": [{"quantity": "barrier from the path's start to its end", "definition": "No saddle was found, in r²SCAN+rVV10. The other methods didn't test that.", "eV": {"r²SCAN+rVV10": 0.0}}, {"quantity": "largest rise, with further reactions", "definition": "Each method's own largest rise from one state to a later one, between the reactants and the products, among the states that it calculated. In r²SCAN+rVV10 it's from the path's end to the products apart. It isn't that of the equation as written, since other bonds have changed too (in the path's end, Ge51–Cl81 formed).", "eV": {"r²SCAN+rVV10": 1.64, "HSE06-D3(BJ)": 1.6, "rev-vdW-DF2": 1.78, "RPBE": 1.37}, "agreement": "The slab's 3 methods with dispersion span 0.18 eV, or 11% of r²SCAN+rVV10's value.", "zero_point_term_to_add_eV": {"r²SCAN+rVV10": -0.04}}, {"quantity": "adsorption energy", "definition": "The energy of the adsorbed complex less that of the reactants apart. It's negative where the gas binds, before it reacts. Only places near the reacting sites were searched.", "eV": {"r²SCAN+rVV10": -0.32, "HSE06-D3(BJ)": -0.32, "rev-vdW-DF2": -0.38, "RPBE": 0.04}, "agreement": "The slab's 3 methods with dispersion agree on the sign, and span 0.06 eV, or 19% of r²SCAN+rVV10's value. RPBE, without dispersion, has the opposite sign to r²SCAN+rVV10.", "zero_point_term_to_add_eV": {"r²SCAN+rVV10": 0.01}}, {"quantity": "reaction energy", "definition": "The energy of the products apart less that of the reactants apart. It's negative where the step releases energy. The surface after was relaxed from this path's end, and may not be in its lowest form.", "eV": {"r²SCAN+rVV10": -1.22, "HSE06-D3(BJ)": -1.2, "rev-vdW-DF2": -0.93, "RPBE": -0.83}, "agreement": "The slab's 3 methods with dispersion agree on the sign, and span 0.29 eV, or 24% of r²SCAN+rVV10's value. RPBE, without dispersion, has the same sign as r²SCAN+rVV10.", "zero_point_term_to_add_eV": {"r²SCAN+rVV10": 0.0}}, {"quantity": "reaction energy before anything leaves, with further reactions", "definition": "The energy of the path's end less that of the reactants apart. It isn't that of the equation as written, since other bonds have changed too (in the path's end, Ge51–Cl81 formed).", "eV": {"r²SCAN+rVV10": -2.86, "HSE06-D3(BJ)": -2.8, "rev-vdW-DF2": -2.7, "RPBE": -2.2}, "agreement": "The slab's 3 methods with dispersion agree on the sign, and span 0.16 eV, or 6% of r²SCAN+rVV10's value. RPBE, without dispersion, has the same sign as r²SCAN+rVV10.", "zero_point_term_to_add_eV": {"r²SCAN+rVV10": 0.04}}, {"quantity": "desorption energy of what leaves, with further reactions", "definition": "The energy of the products apart less that of the path's end. It includes the surface's relaxation afterwards, and no barrier to it was searched for. It isn't that of the equation as written, since other bonds have changed too (in the path's end, Ge51–Cl81 formed).", "eV": {"r²SCAN+rVV10": 1.64, "HSE06-D3(BJ)": 1.6, "rev-vdW-DF2": 1.78, "RPBE": 1.37}, "agreement": "The slab's 3 methods with dispersion agree on the sign, and span 0.18 eV, or 11% of r²SCAN+rVV10's value. RPBE, without dispersion, has the same sign as r²SCAN+rVV10.", "zero_point_term_to_add_eV": {"r²SCAN+rVV10": -0.04}}], "notes": ["A separate search over sites and conformers found no product of this equation alone that lies more than 0.05 eV below this path's."], "states": {"about": "All of these are r²SCAN+rVV10's, unless a key names another method. An atom's number is its place in the cell, and a bonded neighbour is any atom within about 1.3 times the sum of the covalent radii, which at a saddle can be a mere contact. Energies count from the surface before the step, with any arriving gas far away. Stiff vibrations are the harmonic ones above 1300 cm⁻¹, of the atoms around the reacting bonds alone. An atom's moment is that within its Voronoi cell. A slab's gap and edges are those of the whole thin slab at its k-points, surface states and underside included, so they aren't the material's own. Those points omit Γ, so they can overstate even the slab's gap, and serve only to compare states. Where a molecule has no bound empty level, its LUMO is a state of its box. The dipole is the whole cell's, and is positive where its positive end is on top. Bader's charges are left out where their basins were doubtful, and on a slab with covalent bonds between like atoms, where their signs can mislead. Hirshfeld's are on another scale, and are usually several times smaller. ", "in_order": [{"state": "the surface before the step", "is": "a minimum", "stiff_vibrations_per_cm": [2075], "bonded_neighbours_Å": {"Ge49": "Ge41 2.46, Ge42 2.46, Ge52 2.52"}, "hirshfeld_charges_e": {"Ge49": 0.01}, "moments_muB": {"cell": 1.0, "Ge49": 0.58}, "gap_eV": {"r²SCAN+rVV10": 0.75, "HSE06-D3(BJ)": 1.09}, "band_edges_from_the_vacuum_eV": {"r²SCAN+rVV10": {"highest_filled": -4.93, "lowest_empty": -4.18}, "HSE06-D3(BJ)": {"highest_filled": -5.11, "lowest_empty": -4.02}}, "dipole_e_Å": -0.04}, {"state": "the arriving gas", "is": "a molecule of Cl₂", "lengths_Å": {"Cl80–Cl81": 1.99}, "bonded_neighbours_Å": {"Cl80": "Cl81 1.99", "Cl81": "Cl80 1.99"}, "hirshfeld_charges_e": {"Cl80": 0.0, "Cl81": 0.0}, "homo_lumo_gap_eV": {"r²SCAN+rVV10": 3.5, "HSE06-D3(BJ)": 4.8}}, {"state": "the adsorbed complex", "is": "a minimum off the path, the lowest that was found with the gas whole, which may lie at another site", "energy_eV": -0.32, "lengths_Å": {"Cl80–Cl81": 2.06, "Cl81–H77": 2.04, "Cl81–Ge54": 3.27}, "stiff_vibrations_per_cm": [2082], "bonded_neighbours_Å": {"Ge54": "H77 1.58, Ge43 2.44, Ge46 2.45, Ge55 2.50", "H77": "Ge54 1.58", "Cl80": "Cl81 2.06", "Cl81": "Cl80 2.06"}, "hirshfeld_charges_e": {"Ge54": 0.06, "H77": -0.06, "Cl80": -0.04, "Cl81": 0.02}, "moments_muB": {"cell": 1.0, "Ge49": 0.57}, "gap_eV": {"r²SCAN+rVV10": 0.79, "HSE06-D3(BJ)": 1.12}, "dipole_e_Å": -0.22}, {"state": "the path's start", "is": "no minimum, but the point from which DFT's free relaxation began, as the potential's search placed it", "energy_eV": -0.14, "lengths_Å": {"Ge49–Cl80": 3.98, "Cl80–Cl81": 2.01}}, {"state": "the path's end", "is": "a minimum", "energy_eV": -2.86, "lengths_Å": {"Ge49–Cl80": 2.18, "Cl80–Cl81": 3.78}, "stiff_vibrations_per_cm": [2123], "bonded_neighbours_Å": {"Ge49": "Cl80 2.18, Ge42 2.44, Ge41 2.46, Ge52 2.51", "Cl80": "Ge49 2.18", "Cl81": "Ge51 2.22"}, "hirshfeld_charges_e": {"Ge49": 0.11, "Cl80": -0.16, "Cl81": -0.15}, "moments_muB": {"cell": 1.0, "Ge43": 0.48}, "gap_eV": {"r²SCAN+rVV10": 0.52, "HSE06-D3(BJ)": 0.82}, "dipole_e_Å": -0.47, "other_bonds_since_the_reactants": "Ge51–Cl81 formed, and Ge43–Ge51 parted"}, {"state": "the surface after the step", "is": "a minimum", "lengths_Å": {"Ge49–Cl80": 2.19}, "stiff_vibrations_per_cm": [2087], "bonded_neighbours_Å": {"Ge49": "Cl80 2.19, Ge41 2.45, Ge42 2.45, Ge52 2.51", "Cl80": "Ge49 2.19"}, "hirshfeld_charges_e": {"Ge49": 0.1, "Cl80": -0.17}, "gap_eV": {"r²SCAN+rVV10": 1.39, "HSE06-D3(BJ)": 1.75}, "band_edges_from_the_vacuum_eV": {"r²SCAN+rVV10": {"highest_filled": -5.23, "lowest_empty": -3.83}, "HSE06-D3(BJ)": {"highest_filled": -5.42, "lowest_empty": -3.67}}, "dipole_e_Å": -0.24}, {"state": "the leaving gas", "is": "an atom of Cl", "bonded_neighbours_Å": {"Cl81": "none"}, "hirshfeld_charges_e": {"Cl81": 0.0}, "moments_muB": {"molecule": 1.0, "Cl81": 1.0}}]}, "structures": {"about": "Positions in Å of the reacting groups and the atoms that hold them, with the vacuum along +z. The minima and saddles are r²SCAN+rVV10's. The slab is periodic in its plane, so two bonded atoms may be printed a cell apart.", "the path's start": "Ge41 4.33 4.18 14.05; Ge42 7.13 6.99 14.05; Ge49 6.19 5.12 15.35; Ge51 5.12 0.53 15.29; Ge52 7.97 3.34 15.31; Cl80 5.61 4.74 19.27; Cl81 4.70 3.94 20.87", "the path's end": "Ge41 4.29 4.20 14.04; Ge42 7.18 7.02 13.97; Ge49 6.22 5.15 15.23; Ge51 5.19 1.03 15.86; Ge52 8.03 3.40 15.31; Cl80 5.72 5.92 17.21; Cl81 5.85 2.16 17.66"}, "notes_on_the_results": {"doubts": ["By the path's end, Ge51–Cl81 formed, and Ge43–Ge51 parted too. The equation doesn't show that, and the energies include it."]}, "run_times": ["r²SCAN+rVV10 relaxation in VASP, with the learned potential PET-MAD choosing the steps, 8 runs (79 to 81 atoms): 546 to 2,999 s each on 32 vCPUs (AMD EPYC, Intel Xeon).", "r²SCAN+rVV10 single point in VASP, after a rough start in RPBE, 10 runs (79 to 81 atoms): 557 to 1,033 s each on 32 vCPUs (AMD EPYC, Intel Xeon).", "search for the step's paths with the learned potential PET-MAD and D3(BJ) (81 atoms): 1,588 s on 16 vCPUs (AMD EPYC).", "starts for a second search with the learned potential PET-MAD and D3(BJ) (81 atoms): 250 s on 8 vCPUs (AMD EPYC).", "searches for saddles and their ends with a learned potential, and not DFT (81 atoms): 66 s on one shared H100.", "r²SCAN+rVV10 relaxation of a molecule in VASP, with the learned potential PET-MAD choosing the steps, 2 runs (1 to 2 atoms): 92 to 99 s each on 8 vCPUs (AMD EPYC).", "r²SCAN+rVV10 single point of a molecule in VASP, after a rough start in RPBE, 2 runs (1 to 2 atoms): 130 to 266 s each on 8 vCPUs (AMD EPYC).", "r²SCAN+rVV10 search for saddles and their ends in VASP, with the learned potential PET-MAD choosing the steps (81 atoms): 6,362 s on 32 vCPUs (AMD EPYC).", "search for the lowest product with the learned potential PET-MAD and D3(BJ) (81 atoms): 90 s on 16 vCPUs (Intel Xeon).", "first guesses at the step's saddles with the learned potential PET-MAD and D3(BJ) (81 atoms): 262 s on 16 vCPUs (AMD EPYC).", "relaxations with a learned potential, and not DFT (80 atoms): 8 s on one shared H100.", "checks of the proposed structures with the learned potential PET-MAD and D3(BJ) (81 atoms): 31 s on 8 vCPUs (AMD EPYC).", "rev-vdW-DF2 single point of a molecule in VASP, after a rough start in RPBE, 2 runs (1 to 2 atoms): 137 to 163 s each on 8 vCPUs (AMD EPYC, Intel Xeon).", "RPBE single point of a molecule in VASP, after a rough start in RPBE, 2 runs (1 to 2 atoms): 50 to 61 s each on 8 vCPUs (AMD EPYC, Intel Xeon).", "HSE06-D3(BJ) single point of a molecule in VASP, after a rough start in RPBE, 2 runs (1 to 2 atoms): 31 to 149 s each on 8 vCPUs (AMD EPYC, Intel Xeon).", "rev-vdW-DF2 single point in VASP, after a rough start in RPBE, 3 runs (79 to 81 atoms): 327 to 379 s each on 32 vCPUs (AMD EPYC).", "RPBE single point in VASP, after a rough start in RPBE, 3 runs (79 to 81 atoms): 234 to 288 s each on 32 vCPUs (Intel Xeon).", "HSE06-D3(BJ) single point in VASP, after a rough start in RPBE, 4 runs (79 to 81 atoms): 734 to 2,540 s each on 32 vCPUs (AMD EPYC).", "rev-vdW-DF2 single point in VASP, after a rough start in RPBE (80 atoms): 239 s on 16 vCPUs (AMD EPYC).", "RPBE single point in VASP, after a rough start in RPBE (80 atoms): 208 s on 16 vCPUs (AMD EPYC).", "r²SCAN+rVV10 force constants by finite differences in VASP, 4 runs (79 to 81 atoms): 3,582 to 11,634 s each on 32 vCPUs (AMD EPYC, Intel Xeon).", "r²SCAN+rVV10 force constants by finite differences in VASP, 2 runs (1 to 2 atoms): 271 to 495 s each on 8 vCPUs (AMD EPYC, Intel Xeon)."]}